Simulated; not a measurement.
{"formula": "CsBaTaS4", "space_group": "P2_1/m", "property": "spin–orbit splittings at the band edges", "method": {"name": "r²SCAN with spin–orbit coupling", "program": "dft", "known_error": "In our tests on 11 semiconductors with no atom heavier than tellurium, r²SCAN's split-off energies were typically 5% under the measured ones (in Carrier and Wei, arXiv:cond-mat/0403409), while its gaps are usually too narrow, and its spin splittings have had only one test against measurement (Sakano et al., arXiv:1205.3005)."}, "notes": ["The bands, and so the gap, were made self-consistent with spin–orbit coupling, with no atom moved.", "The crystal has an inversion, which with time reversal keeps every level twofold, so no band's spins are split.", "Coordinates of k are in the reciprocal axes of the conventional cell.", "The remaining notes are on the crystal's structure and ground state.", "The gap in r²SCAN+rVV10 is typically 20 to 30% too narrow, by our tests."], "caution": "The crystal's structure or ground state is in some doubt; see the notes after the results.", "values": {"r²SCAN_gap_without_the_coupling_eV": 3.0, "r²SCAN_gap_with_the_coupling_eV": 3.0, "valence_top_at": "near k = (0.37, 0, 0.33)", "conduction_bottom_at": "Γ", "valence_spin_splitting_meV": 0, "valence_spin_splitting_coefficient_α_eV_Å": 0, "conduction_spin_splitting_meV": 0, "conduction_spin_splitting_coefficient_α_eV_Å": 0}, "structure": {"cell": {"a": 7.05, "b": 7.027, "c": 9.636, "beta": 108.9}, "sites": [["Cs", "2e", 0.1905, 0.25, 0.4234], ["Ba", "2e", 0.2734, 0.25, 0.96], ["Ta", "2e", 0.6919, 0.25, 0.8037], ["S", "2e", 0.8705, 0.25, 0.0473], ["S", "2e", 0.9006, 0.25, 0.6675], ["S", "4f", 0.5144, 0.006, 0.2421]], "relaxed_in": "r²SCAN+rVV10", "starting_structure": "a calculated one from the Alexandria database"}, "ground_state": {"method": "r²SCAN+rVV10", "program": "dft", "energy_above_hull_meV_per_atom": 22, "magnetic_order": "none"}, "notes_on_the_results": {"notes": ["Without the coupling, neither edge is a threefold level that lies clear of the other bands, so no split-off energy is given.", "The remaining notes are on the crystal's structure and ground state.", "The crystal lies 22 meV per atom above another structure of this formula, one built by analogy with a form of RbBaTaS₄, in space group Pnma."]}, "run_times": {"this_property": ["r²SCAN single point (14 atoms, 24 k-points): 8 s on 4 vCPUs (Intel Xeon).", "r²SCAN single point (14 atoms, 90 k-points): 7 s on 16 vCPUs (Intel Xeon).", "r²SCAN single point with band energies, 3 runs (14 atoms, 24 k-points): from 7 s (bands at 30 k-points) to 11 s (bands at 76 k-points) on 16 vCPUs (Intel Xeon), summing to 26 s.", "r²SCAN+SOC single point with band energies (14 atoms, 24 k-points, with a search for the band edges over many further k-points): 33 s on 16 vCPUs (Intel Xeon).", "Together these used 18 vCPU-minutes."]}}